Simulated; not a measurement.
{"series": "A free film of a compound in the phase tetragonal (P4₂/nmc) with (101) faces, 8 layers of cations thick, at its crystal's own lattice, with 4 × (H2O taken up) on each face of the cell", "what_changes": "the compound", "about": "These values are gathered from the members' own records, and the series may have further members that aren't given here. A pair of members is compared in the methods that have both. The methods disagree on it if two put it in opposite orders, each by more than any stated margin, and it's otherwise too close to tell if one is within that margin. Signs are counted likewise. A percentage is null where the mean size is within the margin. Agreement between methods doesn't show that they're right.", "quantities": [{"quantity": "the mean surface energy of its two faces, against free H2O at 0 K, in J/m²", "methods_and_checks": ["Single points, in VASP unless another code is named, on r²SCAN+rVV10 structures that the learned potential PET-MAD searched, at 0 K with static nuclei. One-shot HSE06 is HSE06's energy and levels on r²SCAN+rVV10's orbitals, without self-consistency. r²SCAN+rVV10's adsorption energies of water, with no vibrations, against 10 heats measured on oxides' powders: 39% off on average (our mark is 25%), and 10 are too large in size; the changes between them are 59% off (mark 50%), and 26 of 33 go the right way. This missed our marks. r²SCAN+rVV10's adsorption energies of water and ammonia, with no vibrations, against 6 from thermal desorption off single faces of TiO2 and MgO: 24% off on average (our mark is 25%), and 5 are too large in size; the changes between them are 40% off (mark 50%), and 6 of 6 go the right way. This met our marks. r²SCAN+rVV10's surface energies with water, against 7 measured on powders: 62% off on average (our mark is 25%), and 0 are too large in size; the changes between them are 92% off (mark 50%), and 13 of 17 go the right way. This missed our marks. A search with twice the effort, from another seed, found a lower form, by over 0.02 J/m², in 3 of 34 films with an ending or moved ions that keep their phase. The largest gain was 0.09 J/m², or 8% of their mean surface energy. The records give the forms so found, but a film with no such start may have missed as much."], "members": [{"member": "HfO2", "note": "A film that we count as having left this phase is 0.17 J/m² lower in r²SCAN+rVV10. Any faces with which it leaves its phase are passed over, so its faces needn't be those that it has at other thicknesses.", "r²SCAN+rVV10": -0.279, "r²SCAN": -0.317, "PBEsol": -0.341, "LDA": -0.666, "one-shot HSE06": -0.175}, {"member": "ZrO2", "r²SCAN+rVV10": -0.292, "r²SCAN": -0.324, "PBEsol": -0.335, "LDA": -0.642, "one-shot HSE06": -0.174}, {"member": "Hf0.5Zr0.5O2", "note": "A film that we count as having left this phase is 0.09 J/m² lower in r²SCAN+rVV10.", "r²SCAN+rVV10": -0.288, "r²SCAN": -0.321, "PBEsol": -0.341, "LDA": -0.663, "one-shot HSE06": -0.179}], "agreement": {"margin": 0.02, "all methods": {"on_each_member's_sign": {"agree": 3, "disagree": 0}, "on_each_pair's_order": {"agree": 0, "disagree": 0, "too_close_to_tell": 3}}, "r²SCAN against r²SCAN+rVV10": {"on_each_member's_sign": {"agree": 3, "disagree": 0}, "on_each_pair's_order": {"agree": 0, "disagree": 0, "too_close_to_tell": 3}, "mean_difference": -0.0343, "mean_absolute_difference_as_percent_of_the_mean_size": 12.0, "mean_absolute_difference_in_changes_between_members_as_percent_of_their_mean_size": null}, "PBEsol against r²SCAN+rVV10": {"on_each_member's_sign": {"agree": 3, "disagree": 0}, "on_each_pair's_order": {"agree": 0, "disagree": 0, "too_close_to_tell": 3}, "mean_difference": -0.0527, "mean_absolute_difference_as_percent_of_the_mean_size": 18.4, "mean_absolute_difference_in_changes_between_members_as_percent_of_their_mean_size": null}, "LDA against r²SCAN+rVV10": {"on_each_member's_sign": {"agree": 3, "disagree": 0}, "on_each_pair's_order": {"agree": 0, "disagree": 0, "too_close_to_tell": 3}, "mean_difference": -0.371, "mean_absolute_difference_as_percent_of_the_mean_size": 129.5, "mean_absolute_difference_in_changes_between_members_as_percent_of_their_mean_size": null}, "one-shot HSE06 against r²SCAN+rVV10": {"on_each_member's_sign": {"agree": 3, "disagree": 0}, "on_each_pair's_order": {"agree": 0, "disagree": 0, "too_close_to_tell": 3}, "mean_difference": 0.11, "mean_absolute_difference_as_percent_of_the_mean_size": 38.5, "mean_absolute_difference_in_changes_between_members_as_percent_of_their_mean_size": null}}}, {"quantity": "the film's energy over the compound's usual crystal, against free H2O at 0 K, in meV per cation", "methods_and_checks": ["Single points, in VASP unless another code is named, on r²SCAN+rVV10 structures that the learned potential PET-MAD searched, at 0 K with static nuclei. One-shot HSE06 is HSE06's energy and levels on r²SCAN+rVV10's orbitals, without self-consistency. r²SCAN+rVV10's adsorption energies of water, with no vibrations, against 10 heats measured on oxides' powders: 39% off on average (our mark is 25%), and 10 are too large in size; the changes between them are 59% off (mark 50%), and 26 of 33 go the right way. This missed our marks. r²SCAN+rVV10's adsorption energies of water and ammonia, with no vibrations, against 6 from thermal desorption off single faces of TiO2 and MgO: 24% off on average (our mark is 25%), and 5 are too large in size; the changes between them are 40% off (mark 50%), and 6 of 6 go the right way. This met our marks. r²SCAN+rVV10's surface energies with water, against 7 measured on powders: 62% off on average (our mark is 25%), and 0 are too large in size; the changes between them are 92% off (mark 50%), and 13 of 17 go the right way. This missed our marks. A search with twice the effort, from another seed, found a lower form, by over 0.02 J/m², in 3 of 34 films with an ending or moved ions that keep their phase. The largest gain was 0.09 J/m², or 8% of their mean surface energy. The records give the forms so found, but a film with no such start may have missed as much."], "members": [{"member": "HfO2", "note": "A film that we count as having left this phase is 0.17 J/m² lower in r²SCAN+rVV10. Any faces with which it leaves its phase are passed over, so its faces needn't be those that it has at other thicknesses.", "r²SCAN+rVV10": 79.1, "r²SCAN": 92.2, "PBEsol": 75.3, "LDA": -1.6, "one-shot HSE06": 125.0}, {"member": "ZrO2", "r²SCAN+rVV10": 9.1, "r²SCAN": 22.3, "PBEsol": 19.3, "LDA": -59.1, "one-shot HSE06": 65.7}, {"member": "Hf0.5Zr0.5O2", "note": "A film that we count as having left this phase is 0.09 J/m² lower in r²SCAN+rVV10.", "r²SCAN+rVV10": 44.3, "r²SCAN": 57.7, "PBEsol": 46.7, "LDA": -31.9, "one-shot HSE06": 94.4}], "agreement": {"margin": 3.0, "all methods": {"on_each_member's_sign": {"agree": 0, "disagree": 2, "too_close_to_tell": 1}, "on_each_pair's_order": {"agree": 3, "disagree": 0}}, "r²SCAN against r²SCAN+rVV10": {"on_each_member's_sign": {"agree": 3, "disagree": 0}, "on_each_pair's_order": {"agree": 3, "disagree": 0}, "mean_difference": 13.2, "mean_absolute_difference_as_percent_of_the_mean_size": 30.0, "mean_absolute_difference_in_changes_between_members_as_percent_of_their_mean_size": 0.4}, "PBEsol against r²SCAN+rVV10": {"on_each_member's_sign": {"agree": 3, "disagree": 0}, "on_each_pair's_order": {"agree": 3, "disagree": 0}, "mean_difference": 2.93, "mean_absolute_difference_as_percent_of_the_mean_size": 12.4, "mean_absolute_difference_in_changes_between_members_as_percent_of_their_mean_size": 20.0}, "LDA against r²SCAN+rVV10": {"on_each_member's_sign": {"agree": 0, "disagree": 2, "too_close_to_tell": 1}, "on_each_pair's_order": {"agree": 3, "disagree": 0}, "mean_difference": -75.0, "mean_absolute_difference_as_percent_of_the_mean_size": 169.9, "mean_absolute_difference_in_changes_between_members_as_percent_of_their_mean_size": 17.9}, "one-shot HSE06 against r²SCAN+rVV10": {"on_each_member's_sign": {"agree": 3, "disagree": 0}, "on_each_pair's_order": {"agree": 3, "disagree": 0}, "mean_difference": 50.9, "mean_absolute_difference_as_percent_of_the_mean_size": 115.2, "mean_absolute_difference_in_changes_between_members_as_percent_of_their_mean_size": 15.3}}}, {"quantity": "the film's gap, in eV", "methods_and_checks": ["Single points, in VASP unless another code is named, on r²SCAN+rVV10 structures that the learned potential PET-MAD searched, at 0 K with static nuclei. One-shot HSE06 is HSE06's energy and levels on r²SCAN+rVV10's orbitals, without self-consistency. The crystals' ionisation energies in HSE06, one-shot or self-consistent, against 9 from photoemission on oxides and GaN: 7% off on average (our mark is 10%), and 3 are too large in size; the changes between them are 71% off (mark 50%), and 24 of 27 go the right way. This missed our marks. A search with twice the effort, from another seed, found a lower form, by over 0.02 J/m², in 3 of 34 films with an ending or moved ions that keep their phase. The largest gain was 0.09 J/m², or 8% of their mean surface energy. The records give the forms so found, but a film with no such start may have missed as much. With hydrogen on the faces, the levels depend on which of several nearly tied arrangements is lowest. In 33 of our first 94 watered films with several forms, those within 0.1 eV of each other differed by over 0.5 eV in the vacuum's step, and by up to 1.9 eV, or 30% of an ionisation energy. One-shot gaps are wider than self-consistent ones by 10% in TiO2, 32% in CeO2, and within 5% of them in our other compounds that had both."], "members": [{"member": "HfO2", "note": "A film that we count as having left this phase is 0.17 J/m² lower in r²SCAN+rVV10. Any faces with which it leaves its phase are passed over, so its faces needn't be those that it has at other thicknesses.", "r²SCAN+rVV10": 4.7, "one-shot HSE06": 5.47}, {"member": "ZrO2", "r²SCAN+rVV10": 4.67, "one-shot HSE06": 5.68}, {"member": "Hf0.5Zr0.5O2", "note": "A film that we count as having left this phase is 0.09 J/m² lower in r²SCAN+rVV10.", "r²SCAN+rVV10": 4.77, "one-shot HSE06": 5.55}], "agreement": {"margin": 0.05, "one-shot HSE06 against r²SCAN+rVV10": {"on_each_member's_sign": {"agree": 3, "disagree": 0}, "on_each_pair's_order": {"agree": 1, "disagree": 1, "too_close_to_tell": 1}, "mean_difference": 0.853, "mean_absolute_difference_as_percent_of_the_mean_size": 18.1, "mean_absolute_difference_in_changes_between_members_as_percent_of_their_mean_size": 240.0}}}, {"quantity": "the crystal's ionisation energy through the film's faces, as their mean, in eV", "methods_and_checks": ["Single points, in VASP unless another code is named, on r²SCAN+rVV10 structures that the learned potential PET-MAD searched, at 0 K with static nuclei. One-shot HSE06 is HSE06's energy and levels on r²SCAN+rVV10's orbitals, without self-consistency. The crystals' ionisation energies in HSE06, one-shot or self-consistent, against 9 from photoemission on oxides and GaN: 7% off on average (our mark is 10%), and 3 are too large in size; the changes between them are 71% off (mark 50%), and 24 of 27 go the right way. This missed our marks. A search with twice the effort, from another seed, found a lower form, by over 0.02 J/m², in 3 of 34 films with an ending or moved ions that keep their phase. The largest gain was 0.09 J/m², or 8% of their mean surface energy. The records give the forms so found, but a film with no such start may have missed as much. With hydrogen on the faces, the levels depend on which of several nearly tied arrangements is lowest. In 33 of our first 94 watered films with several forms, those within 0.1 eV of each other differed by over 0.5 eV in the vacuum's step, and by up to 1.9 eV, or 30% of an ionisation energy. One-shot gaps are wider than self-consistent ones by 10% in TiO2, 32% in CeO2, and within 5% of them in our other compounds that had both."], "members": [{"member": "HfO2", "note": "A film that we count as having left this phase is 0.17 J/m² lower in r²SCAN+rVV10. Any faces with which it leaves its phase are passed over, so its faces needn't be those that it has at other thicknesses.", "r²SCAN+rVV10": 5.69, "one-shot HSE06": 6.4}, {"member": "ZrO2", "r²SCAN+rVV10": 5.88, "one-shot HSE06": 6.6}, {"member": "Hf0.5Zr0.5O2", "note": "A film that we count as having left this phase is 0.09 J/m² lower in r²SCAN+rVV10.", "r²SCAN+rVV10": 5.8, "one-shot HSE06": 6.5}], "agreement": {"margin": 0.05, "one-shot HSE06 against r²SCAN+rVV10": {"on_each_member's_sign": {"agree": 3, "disagree": 0}, "on_each_pair's_order": {"agree": 3, "disagree": 0}, "mean_difference": 0.71, "mean_absolute_difference_as_percent_of_the_mean_size": 12.3, "mean_absolute_difference_in_changes_between_members_as_percent_of_their_mean_size": 10.5}}}, {"quantity": "the energy of the change from the bare film, against free H2O at 0 K, in eV for each (H2O taken up)", "methods_and_checks": ["Single points, in VASP unless another code is named, on r²SCAN+rVV10 structures that the learned potential PET-MAD searched, at 0 K with static nuclei. One-shot HSE06 is HSE06's energy and levels on r²SCAN+rVV10's orbitals, without self-consistency. r²SCAN+rVV10's adsorption energies of water, with no vibrations, against 10 heats measured on oxides' powders: 39% off on average (our mark is 25%), and 10 are too large in size; the changes between them are 59% off (mark 50%), and 26 of 33 go the right way. This missed our marks. r²SCAN+rVV10's adsorption energies of water and ammonia, with no vibrations, against 6 from thermal desorption off single faces of TiO2 and MgO: 24% off on average (our mark is 25%), and 5 are too large in size; the changes between them are 40% off (mark 50%), and 6 of 6 go the right way. This met our marks. r²SCAN+rVV10's surface energies with water, against 7 measured on powders: 62% off on average (our mark is 25%), and 0 are too large in size; the changes between them are 92% off (mark 50%), and 13 of 17 go the right way. This missed our marks. A search with twice the effort, from another seed, found a lower form, by over 0.02 J/m², in 3 of 34 films with an ending or moved ions that keep their phase. The largest gain was 0.09 J/m², or 8% of their mean surface energy. The records give the forms so found, but a film with no such start may have missed as much."], "members": [{"member": "HfO2", "note": "A film that we count as having left this phase is 0.17 J/m² lower in r²SCAN+rVV10. Any faces with which it leaves its phase are passed over, so its faces needn't be those that it has at other thicknesses.", "r²SCAN+rVV10": -1.282, "r²SCAN": -1.14, "PBEsol": -1.104, "LDA": -1.491, "one-shot HSE06": -0.96}, {"member": "ZrO2", "r²SCAN+rVV10": -1.245, "r²SCAN": -1.109, "PBEsol": -1.083, "LDA": -1.457, "one-shot HSE06": -0.947}, {"member": "Hf0.5Zr0.5O2", "note": "A film that we count as having left this phase is 0.09 J/m² lower in r²SCAN+rVV10.", "r²SCAN+rVV10": -1.264, "r²SCAN": -1.124, "PBEsol": -1.095, "LDA": -1.479, "one-shot HSE06": -0.954}], "agreement": {"margin": 0.03, "all methods": {"on_each_member's_sign": {"agree": 3, "disagree": 0}, "on_each_pair's_order": {"agree": 0, "disagree": 0, "too_close_to_tell": 3}}, "r²SCAN against r²SCAN+rVV10": {"on_each_member's_sign": {"agree": 3, "disagree": 0}, "on_each_pair's_order": {"agree": 1, "disagree": 0, "too_close_to_tell": 2}, "mean_difference": 0.139, "mean_absolute_difference_as_percent_of_the_mean_size": 11.0, "mean_absolute_difference_in_changes_between_members_as_percent_of_their_mean_size": null}, "PBEsol against r²SCAN+rVV10": {"on_each_member's_sign": {"agree": 3, "disagree": 0}, "on_each_pair's_order": {"agree": 0, "disagree": 0, "too_close_to_tell": 3}, "mean_difference": 0.17, "mean_absolute_difference_as_percent_of_the_mean_size": 13.4, "mean_absolute_difference_in_changes_between_members_as_percent_of_their_mean_size": null}, "LDA against r²SCAN+rVV10": {"on_each_member's_sign": {"agree": 3, "disagree": 0}, "on_each_pair's_order": {"agree": 1, "disagree": 0, "too_close_to_tell": 2}, "mean_difference": -0.212, "mean_absolute_difference_as_percent_of_the_mean_size": 16.8, "mean_absolute_difference_in_changes_between_members_as_percent_of_their_mean_size": null}, "one-shot HSE06 against r²SCAN+rVV10": {"on_each_member's_sign": {"agree": 3, "disagree": 0}, "on_each_pair's_order": {"agree": 0, "disagree": 0, "too_close_to_tell": 3}, "mean_difference": 0.31, "mean_absolute_difference_as_percent_of_the_mean_size": 24.5, "mean_absolute_difference_in_changes_between_members_as_percent_of_their_mean_size": null}}}, {"quantity": "the mean surface stress, in N/m", "methods_and_checks": ["Single points, in VASP unless another code is named, on r²SCAN+rVV10 structures that the learned potential PET-MAD searched, at 0 K with static nuclei. One-shot HSE06 is HSE06's energy and levels on r²SCAN+rVV10's orbitals, without self-consistency. It hasn't been checked against measurements. A search with twice the effort, from another seed, found a lower form, by over 0.02 J/m², in 3 of 34 films with an ending or moved ions that keep their phase. The largest gain was 0.09 J/m², or 8% of their mean surface energy. The records give the forms so found, but a film with no such start may have missed as much."], "members": [{"member": "HfO2", "note": "A film that we count as having left this phase is 0.17 J/m² lower in r²SCAN+rVV10. Any faces with which it leaves its phase are passed over, so its faces needn't be those that it has at other thicknesses.", "r²SCAN+rVV10": -0.14}, {"member": "ZrO2", "r²SCAN+rVV10": -0.01}, {"member": "Hf0.5Zr0.5O2", "note": "A film that we count as having left this phase is 0.09 J/m² lower in r²SCAN+rVV10.", "r²SCAN+rVV10": -0.26}]}]}